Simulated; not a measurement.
{"formula": "InN", "space_group": "P6_3mc", "property": "a dopant's or impurity's charge states, levels and formation energy", "of": {"defect": "As on N's site"}, "series": ["Guests on N's site in InN (P6_3mc)", "As on N's site in different crystals"], "results": {"r²SCAN": {"method": {"name": "r²SCAN supercell at one k-point, searched from several starting structures in PBEsol, corrected for its size, and set against HSE06's band edges, with the energies of the states that are stable or nearly so from a larger supercell of 140 atoms at four k-points", "program": "VASP 6.6.1 for the supercells and the alignment of the band edges, and our DFT code for the host's permittivities, gap in HSE06 and competing phases, with our own scripts for the search, the relaxations and the size correction", "known_error": "As it's run here, against 16 measured levels of s and p elements on a site (12 in Si or Ge), this method was 0.09 eV off on average, or 7% of the gap (34% at worst), where guessing mid-gap is 31% off. That passed our mark. It gave no value for 2 more. For impurities of all sorts it missed our pass mark in Ge, since it lacked over a fifth of the levels and it often mistook the change from one guest to another: 29 levels were 24% of the gap off on average, and mostly too high. The tests of the method as it's run here weren't blind: the calculation, and our rules for which values count, were refined after results on those cases had been seen, though nothing was fitted to them. Formation energies were checked only for 8 interstitial 3d metals in Si, and were 0.43 eV (16%) from measured ones on average, and mostly too low.", "formation_energies": "They are VASP's, all lowered by 0.16 eV, which is our DFT code's difference from it on single points at a charge of +1, each with its own elements. That is because VASP's PAW files here are lighter."}, "values": {"host_band_gap_in_HSE06_eV": 0.68, "stable_charges": [0], "further_charges_may_be_stable": true, "transition_levels": [], "formation_energy_with_fermi_level_at_valence_band_top_eV": {"0": 1.61}, "formation_energy_with_fermi_level_in_mid_gap_eV": null, "growth_for_these_energies": {"chemical_potentials_from_elements_at_0_K_eV": {"As": -0.78, "N": -0.2}, "in_equilibrium_with": ["elemental In", "solid InAs from the Materials Project"]}}, "bader_charges": {"method": "Bader's partition of r²SCAN's density in our DFT code, on VASP's structures and spins, in units of e. They are usually much smaller than formal charges.", "by_the_cell's_charge": {"+1": {"guest": -0.87, "atom_that_it_replaces": -1.56, "nearest_neighbours": [{"element": "In", "count": 4, "mean_charge": 1.4, "in_the_perfect_crystal": 1.56}]}, "0": {"guest": -1.01, "atom_that_it_replaces": -1.56, "nearest_neighbours": [{"element": "In", "count": 4, "mean_charge": 1.39, "in_the_perfect_crystal": 1.56}]}}}, "second_code": {"method": "Our DFT code repeated the stable states in r²SCAN as single points on VASP's structures and spins, with its own PAW files and its own energies of the elements. It then searched each for a lower electronic state, with the spin free and the atoms held. The structures, the band edges, any change in a larger supercell and any hydrogen-like estimate are taken from the first calculation, so those aren't checked.", "search_by_charge": {"+1": "It found no state more than 0.05 eV lower.", "0": "It found no state more than 0.05 eV lower."}}}, "HSE06": {"method": {"name": "HSE06 supercell at one k-point, with the atoms relaxed from where r²SCAN left them after a search in PBEsol, and corrected for its size, with r²SCAN's changes of energy in a larger supercell of 140 atoms at four k-points", "program": "Our DFT code, after the semilocal runs in VASP 6.6.1, with our own scripts for the search, the relaxations and the size correction", "known_error": "As it's run here, against 18 measured levels of s and p elements on a site (13 in Si or Ge), this method was 0.08 eV off on average, or 9% of the gap (36% at worst), and mostly too high, where guessing mid-gap is 32% off. That passed our mark. For impurities of all sorts it missed our pass mark in Ge, since it lacked over a fifth of the levels and it often mistook the change from one guest to another: 30 levels were 24% of the gap off on average, and mostly too high. The tests of the method as it's run here weren't blind: the calculation, and our rules for which values count, were refined after results on those cases had been seen, though nothing was fitted to them."}, "values": {"host_band_gap_eV": 0.68, "stable_charges": null, "transition_levels": [{"charges": "+1/0", "above_valence_band_eV": null, "below_conduction_band_eV": null}]}}, "DD-RSH-CAM": {"method": {"name": "DD-RSH-CAM supercell at one k-point, with the atoms relaxed from where r²SCAN left them after a search in PBEsol, and corrected for its size, with r²SCAN's changes of energy in a larger supercell of 140 atoms at four k-points", "program": "Our DFT code, after the semilocal runs in VASP 6.6.1, with our own scripts for the search, the relaxations and the size correction", "known_error": "As it's run here, against 16 measured levels of s and p elements on a site (13 in Si or Ge), this method was 0.10 eV off on average, or 10% of the gap (42% at worst), and mostly too high, where guessing mid-gap is 31% off. That passed our mark. It gave no value for 2 more. For impurities of all sorts it missed our pass mark in Ge, since it lacked over a fifth of the levels and it often mistook the change from one guest to another: 30 levels were 23% of the gap off on average, and mostly too high. The tests of the method as it's run here weren't blind: the calculation, and our rules for which values count, were refined after results on those cases had been seen, though nothing was fitted to them."}, "values": {"host_band_gap_eV": 0.68, "stable_charges": null, "transition_levels": [{"charges": "+2/+1", "above_valence_band_eV": null, "below_conduction_band_eV": null}, {"charges": "+1/0", "above_valence_band_eV": null, "below_conduction_band_eV": null}]}}}, "explaining_quantities": {"about": "These are for the first supercell, and the charges that came out stable, except those whose energy is only an estimate. Each functional relaxes from the last one's structure, and stops once it's predicted to gain under 8 meV more (16 in r²SCAN, after its first step), so distances may be a few hundredths of an Å off its own minimum, or still the last one's. One k-point can split bonds that should be equal, by as much as 6% for a soft centre in a narrow gap, and so a splitting of that size doesn't show a real distortion. A guest's move off its site may be false too. Orbitals are Kohn–Sham ones at the supercell's one k-point, which misses the band edges, and count from that functional's own valence-band top with no correction for the cell's charge, so they aren't transition levels. The nearest atoms needn't all be bonded.", "host_band_edges_on_r²SCAN's_structure_with_the_mean_potentials_aligned": {"r²SCAN": {"valence_band_top_eV": 0.0, "conduction_band_bottom_eV": 0.08}, "HSE06": {"valence_band_top_eV": -0.49}}, "host_static_permittivity_in_HSE06_principal_values": [12.0, 12.0, 13.5], "r²SCAN": {"moments_and_shares": "within VASP's atomic spheres", "nearest_atoms_of_the_replaced_atom_Å": {"In": [2.16, 2.16, 2.16, 2.17]}, "by_charge": {"+1": {"is_settled": false, "nearest_atoms_Å": {"In": [2.49, 2.5, 2.52, 2.53]}, "guest_off_its_site_Å": 0.09, "largest_move_of_a_host_atom_Å": 0.44, "the_cell's_moment_μB": 1, "moment_on_the_guest_μB": 0.15, "highest_filled_orbital": {"eV": -0.1, "percent_on_the_guest": 9}, "lowest_empty_orbital": {"eV": 0.11, "percent_on_the_guest": 18}}, "0": {"nearest_atoms_Å": {"In": [2.46, 2.47, 2.47, 2.51]}, "guest_off_its_site_Å": 0.06, "largest_move_of_a_host_atom_Å": 0.4, "the_cell's_moment_μB": 0, "highest_filled_orbital": {"eV": 0.09, "percent_on_the_guest": 16}, "lowest_empty_orbital": {"eV": 1.42, "percent_on_the_guest": 2}}}}, "HSE06": {"moments_and_shares": "Hirshfeld's and Voronoi's, in our DFT code", "nearest_atoms_of_the_replaced_atom_Å": {"In": [2.16, 2.16, 2.16, 2.17]}, "by_charge": {"+1": {"is_settled": false, "nearest_atoms_Å": {"In": [2.51, 2.51, 2.52, 2.57]}, "guest_off_its_site_Å": 0.12, "largest_move_of_a_host_atom_Å": 0.46, "the_cell's_moment_μB": 1, "highest_filled_orbital": {"eV": -0.09, "percent_on_the_guest": 15}, "lowest_empty_orbital": {"eV": 0.64, "percent_on_the_guest": 32}}, "0": {"is_settled": false, "nearest_atoms_Å": {"In": [2.47, 2.47, 2.48, 2.48]}, "guest_off_its_site_Å": 0.09, "largest_move_of_a_host_atom_Å": 0.4, "the_cell's_moment_μB": 0, "highest_filled_orbital": {"eV": 0.1, "percent_on_the_guest": 23}, "lowest_empty_orbital": {"eV": 2.03, "percent_on_the_guest": 2}}}}, "DD-RSH-CAM": {"moments_and_shares": "Hirshfeld's and Voronoi's, in our DFT code", "nearest_atoms_of_the_replaced_atom_Å": {"In": [2.16, 2.16, 2.16, 2.17]}, "by_charge": {"+2": {"is_settled": false, "nearest_atoms_Å": {"N": [2.0], "In": [2.52, 2.63, 2.63]}, "guest_off_its_site_Å": 0.6, "largest_move_of_a_host_atom_Å": 0.95, "the_cell's_moment_μB": 0, "highest_filled_orbital": {"eV": 0.04, "percent_on_the_guest": 28}, "lowest_empty_orbital": {"eV": 2.05, "percent_on_the_guest": 3}}, "+1": {"is_settled": false, "nearest_atoms_Å": {"In": [2.5, 2.52, 2.54, 2.56]}, "guest_off_its_site_Å": 0.11, "largest_move_of_a_host_atom_Å": 0.47, "the_cell's_moment_μB": 1, "moment_on_the_guest_μB": 0.32, "highest_filled_orbital": {"eV": -0.09, "percent_on_the_guest": 16}, "lowest_empty_orbital": {"eV": 0.94, "percent_on_the_guest": 31}}, "0": {"is_settled": false, "nearest_atoms_Å": {"In": [2.49, 2.49, 2.5, 2.5]}, "guest_off_its_site_Å": 0.09, "largest_move_of_a_host_atom_Å": 0.42, "the_cell's_moment_μB": 0, "highest_filled_orbital": {"percent_on_the_guest": 26}, "lowest_empty_orbital": {"eV": 2.2, "percent_on_the_guest": 2}}}}}, "structure": {"host": {"relaxed_in": "r²SCAN", "relaxed_by": "our DFT code", "cell": {"a": 3.547, "c": 5.722}, "sites": [["In", "2b", "1/3", "2/3", 0], ["N", "2b", "1/3", "2/3", 0.3794]], "starting_structure": "a measured one from the Crystallography Open Database"}, "defect_in_r²SCAN": {"supercell_vectors_Å": [[10.642, 0.0, 0.0], [5.321, 9.217, 0.0], [0.0, 0.0, 11.444]], "the_16_nearest_atoms_from_the_guest_by_charge_Å": {"+1, not settled": [["In", -0.02, 2.32, 0.91], ["In", 2.0, -1.18, 0.92], ["In", -2.02, -1.17, 0.93], ["In", 0.02, 0.02, -2.52], ["N", -1.81, -1.04, -2.89], ["N", 3.58, 0.01, 0.07], ["N", -3.58, 0.01, 0.07], ["N", -1.79, -3.11, 0.07], ["N", 1.84, -1.04, -2.9], ["N", 1.79, 3.11, 0.07], ["N", 0.01, 2.13, -2.9], ["N", 1.8, -3.12, 0.07], ["N", -1.8, 3.12, 0.07], ["In", 0.02, 0.02, 3.61], ["N", -1.8, -1.03, 3.05], ["N", 1.83, -1.04, 3.05]], "0": [["In", 0.0, 2.3, 0.87], ["In", 2.0, -1.15, 0.88], ["In", -2.0, -1.15, 0.88], ["In", 0.01, 0.02, -2.51], ["In", 0.0, 0.01, 3.57], ["N", 1.8, -3.11, 0.05], ["N", -1.82, -1.04, -2.92], ["N", -1.8, -3.11, 0.05], ["N", -1.8, 3.12, 0.05], ["N", 1.83, -1.04, -2.92], ["N", 3.6, 0.01, 0.06], ["N", -3.6, 0.01, 0.05], ["N", 1.8, 3.12, 0.06], ["N", 0.01, 2.13, -2.92], ["N", -1.81, -1.04, 3.02], ["N", 1.82, -1.04, 3.03]]}}}, "notes": {"on all the methods": ["Charges from +4 to −2 were calculated, in a supercell of 72 atoms whose images lie 10.6 Å apart. There, at one mean-value k-point, away from Γ, VASP relaxed 78 defect structures with PBEsol, and then, with r²SCAN, the best at each charge that the defect held. A relaxation stops, often at its first step in the second functional, once it is predicted to gain under 4 meV more in the first or 8 meV in the second (16 after its first step), and that gain is counted. One that runs out of steps may have up to 50 meV left. The size correction (after Kumagai and Oba) uses a static permittivity of 12.0 to 13.5 by axis, from our DFT code's perturbation theory with HSE06. That permittivity may not be converged. Of the structures in PBEsol, 40 began from random distortions, at charges of +3, +2, +1 and 0, and twelve of these came to no usable end. Where PBEsol left other forms near the best there, the lowest few were relaxed in r²SCAN too. Last, five in PBEsol began from the best structure of a nearby charge. That stage found no clearly lower state that is counted. Afterwards the best structure was relaxed again in r²SCAN with another net moment: 2 μB at +4. Such starting structures were picked by the spins that a hybrid or a second code had found in a first pass, by close d orbitals, or by the next charge's new spin. That gave a lower state, in the first supercell by 0.46 eV at +4 (from 0 to 2 μB).", "An electron that might trap itself beside it wasn't sought.", "Only the nearest neighbours are listed, so longer bonds may be left out.", "Every value leaves out spin–orbit coupling.", "The host was relaxed with its symmetry kept. On a coarser k-mesh that both codes took, VASP's gap with the supercell's PAW files differs from our DFT code's in HSE06 by −0.010 eV (−1.4%), and in DD-RSH-CAM by +0.002 eV (+0.3%).", "DD-RSH-CAM's share of exact exchange comes from the electronic permittivity in HSE06, since r²SCAN nearly closes the gap, and wasn't made self-consistent. Fitted to the screening in the random-phase approximation on r²SCAN's bands, its inverse range is 1.35 Å⁻¹.", "The search can still miss a lower structure. In 91 settled defects of a random sample, twelve further random starting structures at each charge that they held lowered the least energy at some Fermi level by over 0.1 eV in 11, in r²SCAN's first supercell. The median of those falls was 0.4 eV (17% of the gap), and the largest 1.9 eV. Counting unstable charges too, 27 of 424 states fell by over 0.1 eV. This record's values include no such further random structures.", "To scale any error here, 0.1 eV is 15% of this crystal's gap in HSE06. The tests and other runs of ours that the methods' notes cite mostly used earlier builds of the programs."], "on r²SCAN": ["Aligned by the mean electrostatic potential, HSE06's valence-band top lies 0.49 eV below r²SCAN's, and its conduction-band bottom 0.11 eV above r²SCAN's, whose gap is 0.08 eV with the supercell's settings. Unless it is said below, a deep level stays put while those edges move, so its depth changes by that edge's shift.", "With r²SCAN, VASP also relaxed the states that are stable or nearly so in a larger supercell, of 140 atoms whose images lie 13.6 Å apart, and corrected them likewise. That changed their energies by −0.22 eV at 0. In that cell they and the perfect crystal were last relaxed with four k-points in place of one, which by itself changed their energies by up to 0.01 eV. One more state was run in that cell, but at a charge of +1, a carrier that was held in the first cell didn't stay localised there by our test, which can be too strict, so its energy is less sure. One more state was run in that cell, but at a charge of +1 in a form that isn't r²SCAN's stable one, a carrier that was held in the first cell didn't stay localised there by our test, which can be too strict, so its energy is less sure. The results include those changes, while the structures and the relaxation that follows a capture are the first cell's. Any other charge takes the change of the nearest one that was repeated. Counting from the valence-band top, the first cell alone gave (+1/0) at 0.47 eV. Not all of that is settled. A still larger cell might move the formation energy by up to as much again, either way.", "At a charge of 0, it has 4 In at 2.46 to 2.51 Å, where N had 4 In at 2.16 Å. At a charge of +1, with one unpaired electron and 60% of the atoms' spin on one As and four N, it has 4 In at 2.49 to 2.53 Å, where N had 4 In at 2.16 Å.", "At a charge of +2 it or the atoms near it can rearrange, but the best such structure that was found misses being stable by 0.38 eV where it comes nearest: it has 1 N at 2.09 Å and 1 In at 2.51 Å, where N had 4 In at 2.16 Å (of which 3 In are now 2.63 Å away), and lies 0.6 Å off the site, and one In atom has moved 0.9 Å away from the defect's site.", "By these energies the crystal can't form from N₂ at 1000 K and 1 bar (−1.03 eV for N), so the growth that needs the least of that gas is taken, whether or not it is the best.", "The following capture's numbers are only for information, and aren't settled, since the energy of one of its two charges isn't. At a charge of 0 the defect can capture a hole from the valence-band top, which frees 0.47 eV. The atoms then move, by 1.1 amu^½ Å in mass-weighted distance, and give 0.13 eV to phonons, so the emission peaks at 0.34 eV. Of that relaxation, 0.08 eV is the correction for the cell's size, mostly for the ions' polarisation beyond it. The motion and its forces are only those within the cell. They relax too little within the cell for the phonons' energy to be told from noise, but by a classical estimate the band is 0.19 eV wide at half its height at 300 K. As it came, that energy is 41 meV, for a Huang–Rhys factor of 3.1, which is only for information. The two states' parabolas cross 0.23 eV up, which is the classical barrier to capture without light. Any error in HSE06's gap passes into these energies.", "At a charge of +1 the larger supercell gave no usable energy for its lowest state, so that charge's energy and levels aren't settled. Whether a charge more positive than 0 is stable isn't known, since that turns on an energy that this method can't give.", "These numbers aren't settled, and are only for information. With the Fermi level at the valence-band top, the formation energy came out at 2.41 eV at a charge of +4, 1.59 eV at +3, 1.52 eV at +2 and 1.15 eV at +1. Counted from the valence-band top, the runs put the level (+1/0) at 0.47 eV. In mid-gap the formation energy came out at 1.48 eV.", "The chemical potentials rest on energies at 0 K in r²SCAN, by our DFT code, of the elements, the host and any competing phases, each relaxed within its symmetry and searched for lower magnetic states in small cells. Those phases were picked from lists of known and predicted crystals by earlier calculations and learned potentials' estimates, so one may have been missed. Unmeasured cells that seem to be only the host with a little of the guest weren't counted."], "on HSE06": ["Our DFT code then relaxed the perfect cell and seven of the defect's structures in HSE06, on the same lattice. The perfect cell's atoms hardly moved. The valence-band top and the gap of 0.68 eV are HSE06's by our DFT code for the crystal's own cell, whose atoms were relaxed likewise, but on a k-mesh and with its symmetry kept. That hardly changed the gap.", "The study in r²SCAN has these doubts. At a charge of +1 the larger supercell gave no usable energy for its lowest state, so that charge's energy and levels aren't settled. Whether a charge more positive than 0 is stable isn't known, since that turns on an energy that this method can't give. The hybrid started only from its structures, so a level beside a charge of +1 isn't settled here either.", "At each structure's end our DFT code searched for a lower electronic state, with the net spin free. The atoms were held in that search, so it can miss a state that is lower only once they have moved. For the states that count it found none more than 0.03 eV lower.", "With r²SCAN, VASP also relaxed the states that are stable or nearly so in a larger supercell, of 140 atoms whose images lie 13.6 Å apart, and corrected them likewise. That changed their energies by −0.22 eV at 0. In that cell they and the perfect crystal were last relaxed with four k-points in place of one, which by itself changed their energies by up to 0.01 eV. One more state was run in that cell, but at a charge of +1, a carrier that was held in the first cell didn't stay localised there by our test, which can be too strict, so its energy is less sure. One more state was run in that cell, but at a charge of +1 in a form that isn't r²SCAN's stable one, a carrier that was held in the first cell didn't stay localised there by our test, which can be too strict, so its energy is less sure. HSE06 wasn't run in that cell, and its energies at those charges are given the same changes. Any other charge takes the change of the nearest one that was repeated.", "As the Fermi level rises through the gap, the defect's charge seems to go from +1 to 0. (+1/0) isn't settled, and came out 0.21 eV above the valence-band top and 0.47 eV below the conduction-band bottom. No negative state was found to be stable in the gap.", "Counting from the valence-band top, the study from r²SCAN's energies, in the same gap, has (+1/0) at 0.47 eV. Not all of that study's levels are settled.", "At a charge of 0, it has 4 In at 2.48 Å, where N had 4 In at 2.16 Å. At a charge of +1, with one unpaired electron and 46% of the atoms' spin on one As and one N, it has 4 In at 2.51 to 2.57 Å, where N had 4 In at 2.16 Å.", "At a charge of +2 it can rearrange, but the best such structure that was found misses being stable by 0.20 eV where it comes nearest: it has 1 N at 2.01 Å, where N had 4 In at 2.16 Å (of which 4 In are now 2.51 to 2.65 Å away), and lies 0.6 Å off the site, and one N atom has moved 0.9 Å towards the defect's site.", "The defect's own relaxation in HSE06 gained 0.33 eV at +4, 0.06 eV at +3, 0.07 eV at +2, 0.02 eV at +1 and 0.00 eV at 0.", "The following capture's numbers are only for information, and aren't settled, since its level isn't. At a charge of +1 the defect can capture an electron from the conduction-band bottom, which frees 0.47 eV. The atoms then move, by 1.6 amu^½ Å in mass-weighted distance, and give 0.31 eV to phonons, so the emission peaks at 0.17 eV. Of that relaxation, 0.10 eV is the correction for the cell's size, mostly for the ions' polarisation beyond it. The motion and its forces are only those within the cell. By the forces that set off that motion, the phonons' mean energy is 45 meV, and so the Huang–Rhys factor is 6.7. That makes the band 0.28 eV wide at half its height in the cold, and 0.33 eV at 300 K. The two states' parabolas cross 0.02 eV up, which is the classical barrier to capture without light. Any error in HSE06's gap passes into these energies."], "on DD-RSH-CAM": ["Our DFT code then relaxed the perfect cell and seven of the defect's structures in DD-RSH-CAM, on the same lattice. The perfect cell's atoms hardly moved. The valence-band top and the gap of 0.68 eV are DD-RSH-CAM's by our DFT code for the crystal's own cell, whose atoms were relaxed likewise, but on a k-mesh and with its symmetry kept. That hardly changed the gap. DD-RSH-CAM's share of exact exchange falls from 100% at short range to 14% at long range, which is the inverse of the crystal's electronic permittivity, and is half way between at 0.4 Å.", "The study in r²SCAN has these doubts. At a charge of +1 the larger supercell gave no usable energy for its lowest state, so that charge's energy and levels aren't settled. Whether a charge more positive than 0 is stable isn't known, since that turns on an energy that this method can't give. The hybrid started only from its structures, so a level beside a charge of +1 isn't settled here either.", "At each structure's end our DFT code searched for a lower electronic state, with the net spin free. The atoms were held in that search, so it can miss a state that is lower only once they have moved. For the states that count it found none more than 0.03 eV lower.", "With r²SCAN, VASP also relaxed the states that are stable or nearly so in a larger supercell, of 140 atoms whose images lie 13.6 Å apart, and corrected them likewise. That changed their energies by −0.22 eV at 0. In that cell they and the perfect crystal were last relaxed with four k-points in place of one, which by itself changed their energies by up to 0.01 eV. One more state was run in that cell, but at a charge of +1, a carrier that was held in the first cell didn't stay localised there by our test, which can be too strict, so its energy is less sure. One more state was run in that cell, but at a charge of +1 in a form that isn't r²SCAN's stable one, a carrier that was held in the first cell didn't stay localised there by our test, which can be too strict, so its energy is less sure. DD-RSH-CAM wasn't run in that cell, and its energies at those charges are given the same changes. Any other charge takes the change of the nearest one that was repeated.", "As the Fermi level rises through the gap, the defect's charge seems to go from +2 to +1, then 0. (+2/+1) isn't settled, and came out 0.01 eV above the valence-band top and 0.67 eV below the conduction-band bottom. (+1/0) isn't settled, and came out 0.38 eV above the valence-band top and 0.30 eV below the conduction-band bottom. No negative state was found to be stable in the gap.", "Counting from the valence-band top, the study from r²SCAN's energies, in HSE06's gap of 0.7 eV, has (+1/0) at 0.47 eV. That puts (+1/0) 0.21 eV below HSE06's conduction-band bottom. Not all of that study's levels are settled.", "At a charge of 0, it has 4 In at 2.49 Å, where N had 4 In at 2.16 Å. At a charge of +1, with one unpaired electron and 62% of the atoms' spin on one As and two N, it has 4 In at 2.50 to 2.56 Å, where N had 4 In at 2.16 Å. At a charge of +2, it has 1 N at 2.00 Å, where N had 4 In at 2.16 Å (of which 4 In are now 2.52 to 2.66 Å away), and lies 0.6 Å off the site, and one N atom has moved 0.9 Å towards the defect's site.", "The defect's own relaxation in DD-RSH-CAM gained 0.35 eV at +4, 0.08 eV at +3, 0.08 eV at +2, 0.02 eV at +1 and 0.01 eV at 0.", "The following capture's numbers are only for information, and aren't settled, since its level isn't. At a charge of 0 the defect can capture a hole from the valence-band top, which frees 0.38 eV. The atoms then move, by 1.4 amu^½ Å in mass-weighted distance, and give 0.21 eV to phonons, so the emission peaks at 0.17 eV. Of that relaxation, 0.10 eV is the correction for the cell's size, mostly for the ions' polarisation beyond it. The motion and its forces are only those within the cell. By the forces that set off that motion, the phonons' mean energy is 46 meV, and so the Huang–Rhys factor is 4.6. That makes the band 0.23 eV wide at half its height in the cold, and 0.28 eV at 300 K. The two states' parabolas cross 0.03 eV up, which is the classical barrier to capture without light. Any error in DD-RSH-CAM's gap passes into these energies.", "That near the valence-band top, and at so high a charge, (+2/+1) may not lie in the gap at all, given the error of the correction for the cell's size."]}, "run_times": ["HSE06 single point, with a search for lower states, in our DFT code, 2 runs (72 atoms): 135 to 283 s each on 8 vCPUs (AMD EPYC).", "HSE06 relaxation, with a search for lower states, in our DFT code, 8 runs (72 atoms): 118 to 3,637 s each on 8 vCPUs (AMD EPYC, Intel Xeon).", "HSE06 band edges of the host in our DFT code (4 atoms): 7 s on 16 vCPUs (AMD EPYC).", "HSE06 relaxation of the host's own cell in our DFT code (4 atoms): 11 s on 8 vCPUs (AMD EPYC).", "DD-RSH-CAM single point, with a search for lower states, in our DFT code, 2 runs (72 atoms): 389 to 1,569 s each on 8 vCPUs (AMD EPYC, Intel Xeon).", "DD-RSH-CAM relaxation, with a search for lower states, in our DFT code, 8 runs (72 atoms): 257 to 8,034 s each on 8 vCPUs (AMD EPYC, Intel Xeon).", "DD-RSH-CAM band edges of the host in our DFT code, 2 runs (4 atoms): 10 to 19 s each on 16 vCPUs (AMD EPYC, Intel Xeon).", "DD-RSH-CAM relaxation of the host's own cell in our DFT code (4 atoms): 12 s on 8 vCPUs (AMD EPYC).", "HSE06 single point of a reference in our DFT code, 2 runs (2 atoms): 8 to 65 s each on 8 vCPUs (AMD EPYC).", "r²SCAN single point, with a search for lower states, in our DFT code, 3 runs (72 atoms): 39 to 273 s each on 8 vCPUs (AMD EPYC, Intel Xeon).", "r²SCAN single point of a reference in our DFT code, 2 runs (2 atoms): 3 to 7 s each on 8 vCPUs (AMD EPYC)."]}